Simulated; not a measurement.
{"formula": "Zr2Pd2AlSb", "space_group": "I-42d", "property": "spin–orbit splittings at the band edges", "method": {"name": "r²SCAN with spin–orbit coupling", "program": "dft", "known_error": "In our tests on 11 semiconductors with no atom heavier than tellurium, r²SCAN's split-off energies were typically 5% under the measured ones (in Carrier and Wei, arXiv:cond-mat/0403409), while its gaps are usually too narrow, and its spin splittings have had only one test against measurement (Sakano et al., arXiv:1205.3005)."}, "notes": ["The bands, and so the gap, were made self-consistent with spin–orbit coupling, with no atom moved.", "The remaining notes are on the crystal's structure and ground state.", "In an intermetallic compound, boride, carbide or silicide of a transition metal, the gap in r²SCAN can be too wide as well as too narrow."], "values": {"r²SCAN_gap_without_the_coupling_eV": 0.69, "r²SCAN_gap_with_the_coupling_eV": 0.66, "valence_top_at": "Γ", "conduction_bottom_at": "Γ", "valence_spin_splitting_meV": 0, "valence_spin_splitting_coefficient_α_eV_Å": "under 0.05", "conduction_spin_splitting_meV": 0, "conduction_spin_splitting_coefficient_α_eV_Å": 0.12}, "structure": {"cell": {"a": 6.278, "c": 12.566}, "sites": [["Zr", "8c", 0, 0, 0.2456], ["Pd", "8d", 0.2413, 0.25, 0.125], ["Al", "4a", 0, 0, 0], ["Sb", "4b", 0, 0, 0.5]], "relaxed_in": "r²SCAN", "starting_structure": "a calculated one from the Open Quantum Materials Database"}, "ground_state": {"method": "r²SCAN", "program": "dft", "energy_above_hull_meV_per_atom": 18, "magnetic_order": "none"}, "notes_on_the_results": {"notes": ["Without the coupling, neither edge is a threefold level that lies clear of the other bands, so no split-off energy is given.", "Spins at the valence edge: the band's two branches lie within 1 meV of each other. Near Γ they have no splitting that is linear in k, or one with a coefficient under 0.05 eV Å. The fit gives about 0.030, which is too small to be resolved here.", "Spins at the conduction edge: the band's two branches lie within 1 meV of each other. Near Γ they part by 2αk, with a linear coefficient α of 0.12 eV Å across [0 0 1] and next to nothing along it. The spins turn the opposite way to k as k goes round the point, in Dresselhaus's pattern. Their component along any one axis makes up at most 50% of their squared length, with each direction of k weighted by its splitting squared. Rashba's pattern makes up 0% of the spins' squared length, with the same weights."]}, "run_times": {"this_property": ["r²SCAN+SOC single point with band energies (12 atoms, 75 k-points, with a search for the band edges over many further k-points): 45 s on 16 vCPUs (AMD EPYC)."]}}